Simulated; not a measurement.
{"formula": "Na4Ba2SrAs4", "space_group": "Immm", "property": "orbital make-up of the electronic states", "method": {"name": "r²SCAN+rVV10, with Löwdin's projections of the states", "program": "our DFT code", "known_error": "In our tests on 61 crystals, our DFT code and VASP agreed within 0.05 eV on a centre and 1 point on a share nine times in ten, but another choice of orbitals often changes a share by 10 to 60% of itself, and typically moves a centre by 0.1 eV, or by 0.3 for an early metal's d and 0.7 for a metal's p."}, "notes": ["Our DFT code projects the states on free atoms' orbitals, made orthogonal by Löwdin's method, and our own script averages over energy, so counts and shares are approximate.", "A shell's centre is the mean energy of the middle 80% of its filled states, over all its element's atoms, and its marks are the means around their 10% and 90% points. Its count includes its share of the bonds, so a formally empty shell has one too.", "Energies are from the valence-band top, and states are counted down to −17 eV. A shell may have gaps between its marks, so its centre is a mean and needn't be a level. Weight in a distant band can pull a mark far out, and the centre too.", "The shares of the highest filled and the lowest empty state are means over any states that are degenerate with them. Those within 0.3 eV can differ, since a flatter band nearby can outweigh that state.", "The rest of the states lies in shells that aren't named, such as most elements' outer s, or in no orbital, as between the atoms. Most metals' empty p shells aren't projected on, so their neighbours' counts and shares take in part of that weight.", "The empty d shells of Ba and Sr are projected on for the shares, and not for the counts.", "The d shells of Ba and Sr are wide enough to take in part of the neighbours' states, so their weight in the filled states can be too high.", "These states are calculated without spin–orbit coupling, which would split Ba 5p."], "caution": "The crystal's structure or ground state is in some doubt; see the notes after the results.", "structure": {"cell": {"a": 4.932, "b": 7.426, "c": 15.993}, "sites": [["Na", "8l", 0, 0.2009, 0.1747], ["Ba", "4i", 0, 0, 0.3731], ["Sr", "2b", 0, 0.5, 0.5], ["As", "4g", 0, 0.3303, 0], ["As", "4j", 0.5, 0, 0.2031]], "relaxed_in": "r²SCAN+rVV10", "starting_structure": "a calculated one from the Open Quantum Materials Database"}, "values": {"filled_shells": {"Ba 5p": {"electrons_per_atom": 6.0, "centre_eV": -13.66, "lower_mark_eV": -13.9, "upper_mark_eV": -13.2}, "As 4s": {"electrons_per_atom": 1.8, "centre_eV": -9.51, "lower_mark_eV": -11.3, "upper_mark_eV": -8.6}, "As 4p": {"electrons_per_atom": 4.7, "centre_eV": -1.5, "lower_mark_eV": -3.0, "upper_mark_eV": -0.5}}, "shares_within_0.3_eV_of_the_valence_band_top_percent": {"As 4p": 87, "Ba 5d": 8, "Sr 4d": 1, "the rest": 4}, "shares_within_0.3_eV_of_the_conduction_band_bottom_percent": {"As 4p": 37, "Sr 4d": 36, "As 4s": 9, "Ba 5d": 5, "the rest": 13}, "shares_of_the_highest_filled_state_percent": {"As 4p": 92, "Ba 5d": 5, "Sr 4d": 1, "the rest": 2}, "shares_of_the_lowest_empty_state_percent": {"Sr 4d": 38, "As 4p": 34, "As 4s": 10, "Ba 5d": 5, "the rest": 13}}, "ground_state": {"method": "r²SCAN+rVV10", "program": "our DFT code", "energy_above_hull_meV_per_atom": 17, "magnetic_order": "none"}, "notes_on_the_results": {"notes": ["The highest energy at which Ba 5p holds most of the states is −13.48 eV, and the next band begins 2.15 eV above that.", "The remaining notes are on the crystal's structure and ground state.", "In r²SCAN+rVV10, a gap as narrow as this crystal's is often half the real one, or less."]}, "run_times": {"this_property": ["Our DFT code, r²SCAN+rVV10 single point with density of states, 2 runs (11 atoms, 6×6×6 k-mesh, 12×12×12 k-mesh for the density of states): 41 to 65 s each on 16 vCPUs (Intel Xeon).", "Of these, the runs added for the analysis of the shells (methods run: r²SCAN+rVV10) used 17 vCPU-minutes.", "Of these, the runs added for the analysis of the band edges (methods run: r²SCAN+rVV10) used 11 vCPU-minutes.", "A calculation may also rest on runs that weren't added for it."]}}